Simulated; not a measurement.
{"material": "amorphous Ba₀.₈Zr₀.₂O₁.₂ on monolayer WSe₂", "family": "amorphous insulators on monolayer channels", "design": {"channel": "WSe2", "host": "Ba", "guest": "Zr", "share": 0.2, "nitrogen": 0}, "what": "one periodic stack of amorphous Ba₀.₈Zr₀.₂O₁.₂ and monolayer WSe₂, with two interfaces", "formula": "Ba40W12Zr10H8O64Se24", "method": "A stack is periodic, with one perfect trigonal prismatic sheet of 12 formula units between the two faces of a film of the insulator. The film was melted and quenched alone by the learned potential PET-MAD, with every mass set to 25 u, and four hydrogens on each face, which extra anions balance (two H₂O in an oxide). Restraints kept it within 21 Å, the anions apart, and each hydrogen on an anion near its face. That potential, with D3's dispersion, laid the sheet on the film and set the stack's height. Then r²SCAN+rVV10 relaxed its atoms for up to about eight steps at Γ, and r²SCAN at one other k-point lined up the sheet and the film's middle by the potentials at their atoms. The insulator's edges are medians over 6 cells of the glass alone, which PET-MAD quenched and r²SCAN relaxed. They are from PBE0 with 1/ε∞ of exact exchange, in one snapshot of PET-MAD's zero-point and 300 K vibrations. The sheet is cut from the 2H crystal, as r²SCAN+rVV10 relaxes that. Its edges are the free sheet's in HSE06, each moved as spin–orbit coupling moves r²SCAN's. The code is our DFT code, but for the crystal, the spin–orbit shifts and the glass's ε∞, which are VASP's.", "check_against_measurements": {"summary": "This method failed its check, against 20 barriers for holes by photoemission on MoS₂ and WS₂ of one or more layers. A change of insulator was 1.31 eV off (root mean square), where 0.5 was allowed and predicting no change gives 1.28. The values were 1.0 eV off, and the worst, one each of TiO₂ and ZnO, 2.5 eV. Three changes of channel on silica were 0.95 eV off, against 0.57. Six conduction edges by internal photoemission were from 0.4 eV too low to 1.4 eV too high. These figures are from before hydrogen was tethered to the anions in the melt. The channel's gap, which the barrier for electrons subtracts, is unchecked, as are the density, the permittivity and the bonds.", "properties": {}}, "caveats": ["The barriers rest on the dipoles of the film's faces, which the potential and the assumed amount of hydrogen set, and the standard errors leave that out. The potential feels no long-range field, and nothing keeps a film unpolarised. So a stack's barriers are for the film's middle, between faces whose own can differ by 2 eV. An insulator that is grown on a sheet may meet it quite differently, and its screening of the sheet's gap isn't included.", "A stack has a gap if r²SCAN gives it over 0.3 eV at its one k-point. The others are averaged in, and the mean is unsound if they are the majority.", "By our own rule, a cell is partly crystallised if its cations' strongest Bragg peak is over half a perfect crystal's. Glassy ones have 0.15 to 0.4 of it, and some lie between.", "The hybrid's gaps of these glasses can miss those of real films by about 2 eV either way. Silica's is 9.9 eV against a measured 8.9 (Afanas'ev and Stesmans, 2000).", "The quick quench leaves defects in some films, such as molecules of water, or silicon with under four anions."], "this_stack": {"electron_barrier_ev": 2.355, "hole_barrier_ev": 0.089, "r2scan_gap_at_one_k_point_ev": 0.48}, "mean_of_all_stacks": {"electron_barrier_ev": 2.661, "hole_barrier_ev": -0.219, "percent_with_a_gap": 62.5}, "partly_crystallised": false, "strongest_bragg_peak_of_the_cations": 0.262, "closest_pair_across_without_hydrogen": {"atoms": "Se–O", "angstrom": 3.14}, "hydrogens_on_no_anion": 0, "oxygens_with_two_or_more_hydrogens": 0, "quench_ps": 15.3, "structure_from_learned_potential": {"lattice_angstrom": [[11.424, 0.0, 0.0], [-5.712, 9.894, 0.0], [0.0, 0.0, 28.394]], "sites_fractional": [["W", 0.1569, 0.6622, 0.0473], ["Se", 0.8239, 0.3285, 0.9898], ["Se", 0.8252, 0.3313, 0.107], ["W", 0.3247, 0.9976, 0.0482], ["Se", 0.9905, 0.6635, 0.9889], ["Se", 0.9918, 0.6627, 0.1063], ["W", 0.1584, 0.1641, 0.0488], ["Se", 0.8264, 0.8326, 0.991], ["Se", 0.826, 0.8308, 0.1065], ["W", 0.325, 0.496, 0.0483], ["Se", 0.9925, 0.1637, 0.9899], ["Se", 0.9932, 0.1657, 0.1079], ["W", 0.4914, 0.8281, 0.0486], ["Se", 0.1581, 0.4951, 0.9892], ["Se", 0.1583, 0.4976, 0.1061], ["W", 0.4894, 0.3284, 0.0486], ["Se", 0.1585, 0.9978, 0.9897], ["Se", 0.1585, 0.9968, 0.107], ["W", 0.6578, 0.6638, 0.0485], ["Se", 0.3241, 0.3292, 0.9898], ["Se", 0.3247, 0.3301, 0.1074], ["W", 0.8277, 0.9994, 0.0495], ["Se", 0.4917, 0.6626, 0.9895], ["Se", 0.4911, 0.6616, 0.107], ["W", 0.658, 0.1637, 0.0491], ["Se", 0.3261, 0.8305, 0.9894], ["Se", 0.3228, 0.8293, 0.1051], ["W", 0.8254, 0.4964, 0.0479], ["Se", 0.4911, 0.1629, 0.9903], ["Se", 0.4908, 0.1629, 0.1073], ["W", 0.9929, 0.8305, 0.0484], ["Se", 0.6565, 0.4958, 0.9903], ["Se", 0.658, 0.4954, 0.106], ["W", 0.9913, 0.3298, 0.0484], ["Se", 0.6603, 0.9955, 0.9921], ["Se", 0.6577, 0.9963, 0.1077], ["O", 0.2427, 0.7581, 0.3675], ["Ba", 0.1502, 0.6906, 0.7104], ["Ba", 0.8164, 0.0571, 0.4234], ["Zr", 0.8805, 0.4889, 0.6377], ["O", 0.8103, 0.2198, 0.2202], ["O", 0.3054, 0.0534, 0.6373], ["O", 0.8749, 0.9913, 0.348], ["Zr", 0.3824, 0.2115, 0.8451], ["O", 0.4977, 0.2797, 0.2301], ["Zr", 0.5029, 0.7894, 0.6932], ["O", 0.953, 0.1712, 0.7642], ["Ba", 0.721, 0.334, 0.2848], ["O", 0.3919, 0.041, 0.8157], ["Ba", 0.9247, 0.2153, 0.5902], ["O", 0.2148, 0.1695, 0.4344], ["O", 0.5279, 0.7031, 0.5379], ["O", 0.8841, 0.7096, 0.4021], ["Ba", 0.3349, 0.9578, 0.5526], ["Ba", 0.1501, 0.8946, 0.4122], ["O", 0.6286, 0.2504, 0.3702], ["O", 0.4459, 0.5028, 0.3494], ["O", 0.1989, 0.1311, 0.871], ["O", 0.835, 0.611, 0.5805], ["Ba", 0.603, 0.0707, 0.8864], ["O", 0.3233, 0.6168, 0.6865], ["Ba", 0.7795, 0.6881, 0.4806], ["O", 0.5082, 0.8354, 0.6262], ["O", 0.359, 0.2875, 0.7858], ["Ba", 0.0518, 0.7323, 0.3002], ["O", 0.3859, 0.4245, 0.5947], ["Zr", 0.2924, 0.2232, 0.617], ["O", 0.5546, 0.1812, 0.7306], ["Ba", 0.9757, 0.9099, 0.869], ["O", 0.9633, 0.4446, 0.8711], ["O", 0.0967, 0.3161, 0.5239], ["O", 0.3269, 0.1796, 0.5478], ["O", 0.0705, 0.8415, 0.5317], ["Zr", 0.7906, 0.0252, 0.8014], ["O", 0.785, 0.9002, 0.6054], ["Ba", 0.5585, 0.1003, 0.6484], ["O", 0.8373, 0.2788, 0.4704], ["Ba", 0.4289, 0.4619, 0.2624], ["O", 0.6258, 0.0543, 0.5542], ["O", 0.6811, 0.3614, 0.6312], ["Ba", 0.7937, 0.6785, 0.2139], ["O", 0.8002, 0.9378, 0.5035], ["O", 0.2351, 0.0213, 0.3271], ["O", 0.9653, 0.8854, 0.2435], ["O", 0.1184, 0.5088, 0.7747], ["Ba", 0.2232, 0.5372, 0.3424], ["O", 0.865, 0.5783, 0.7008], ["Zr", 0.6614, 0.8955, 0.5545], ["O", 0.7283, 0.7029, 0.8864], ["Ba", 0.0667, 0.3947, 0.2308], ["Ba", 0.1121, 0.3028, 0.8475], ["O", 0.3338, 0.2862, 0.6844], ["Zr", 0.5264, 0.0247, 0.7708], ["O", 0.3399, 0.9338, 0.4673], ["Ba", 0.8337, 0.014, 0.2623], ["O", 0.6292, 0.737, 0.249], ["O", 0.7108, 0.1569, 0.8063], ["Ba", 0.2593, 0.0645, 0.7309], ["O", 0.9861, 0.4688, 0.3061], ["Ba", 0.5682, 0.1246, 0.4509], ["Ba", 0.6953, 0.3585, 0.5354], ["O", 0.5896, 0.4399, 0.4712], ["Ba", 0.626, 0.6132, 0.6168], ["O", 0.4477, 0.4188, 0.8729], ["Ba", 0.368, 0.4028, 0.5047], ["O", 0.5747, 0.8963, 0.8153], ["Ba", 0.2138, 0.066, 0.2384], ["O", 0.0051, 0.8718, 0.7103], ["O", 0.1763, 0.6233, 0.5213], ["O", 0.9198, 0.5498, 0.4869], ["O", 0.8737, 0.0673, 0.8632], ["O", 0.295, 0.5786, 0.2517], ["O", 0.1604, 0.2563, 0.2656], ["O", 0.7768, 0.5771, 0.2915], ["O", 0.0816, 0.6724, 0.6187], ["Ba", 0.7142, 0.7199, 0.3442], ["Zr", 0.0208, 0.6488, 0.5455], ["Ba", 0.1791, 0.3718, 0.7162], ["O", 0.5753, 0.9241, 0.2746], ["Ba", 0.8701, 0.4752, 0.3952], ["Ba", 0.0122, 0.8714, 0.6198], ["Ba", 0.8666, 0.9915, 0.6921], ["O", 0.7114, 0.5597, 0.7878], ["O", 0.1137, 0.4678, 0.4283], ["Ba", 0.4184, 0.7882, 0.2127], ["O", 0.8226, 0.8627, 0.7858], ["Ba", 0.0854, 0.0784, 0.507], ["O", 0.9312, 0.4318, 0.5698], ["Ba", 0.2943, 0.5958, 0.5945], ["Ba", 0.5665, 0.4073, 0.7209], ["O", 0.0919, 0.1436, 0.6211], ["Ba", 0.358, 0.7351, 0.4468], ["Ba", 0.744, 0.4851, 0.8691], ["O", 0.2059, 0.8211, 0.2222], ["O", 0.5741, 0.9354, 0.4128], ["O", 0.5535, 0.2518, 0.8815], ["Zr", 0.0252, 0.4213, 0.4891], ["Ba", 0.4604, 0.9763, 0.3367], ["Ba", 0.5499, 0.6522, 0.8187], ["O", 0.624, 0.7096, 0.701], ["O", 0.6566, 0.986, 0.7218], ["O", 0.0052, 0.7397, 0.8034], ["Ba", 0.8637, 0.3582, 0.7578], ["O", 0.9481, 0.373, 0.668], ["Ba", 0.1774, 0.6681, 0.8402], ["Zr", 0.8728, 0.7234, 0.757], ["O", 0.3101, 0.5678, 0.8711], ["O", 0.3886, 0.8775, 0.7259], ["Ba", 0.1205, 0.1541, 0.3485], ["Ba", 0.4577, 0.3266, 0.3935], ["H", 0.7298, 0.1625, 0.2025], ["H", 0.5144, 0.2577, 0.1991], ["H", 0.1523, 0.7971, 0.1939], ["H", 0.5998, 0.7993, 0.2638], ["H", 0.3532, 0.5291, 0.8896], ["H", 0.6864, 0.7047, 0.9155], ["H", 0.9533, 0.4192, 0.9039], ["H", 0.466, 0.416, 0.9058]]}, "structure_after_r2scan": {"lattice_angstrom": [[11.424, 0.0, 0.0], [-5.712, 9.894, 0.0], [0.0, 0.0, 28.394]], "sites_fractional": [["W", 0.136, 0.6479, 0.0486], ["Se", 0.8029, 0.3136, 0.9904], ["Se", 0.8029, 0.3159, 0.1087], ["W", 0.3031, 0.9819, 0.0491], ["Se", 0.9696, 0.6495, 0.9901], ["Se", 0.9698, 0.647, 0.1081], ["W", 0.1364, 0.1489, 0.0498], ["Se", 0.8055, 0.8192, 0.9919], ["Se", 0.8042, 0.8161, 0.109], ["W", 0.3038, 0.4808, 0.0492], ["Se", 0.9701, 0.1486, 0.9909], ["Se", 0.9723, 0.151, 0.11], ["W", 0.4688, 0.8128, 0.0496], ["Se", 0.1366, 0.4803, 0.9904], ["Se", 0.1377, 0.4829, 0.108], ["W", 0.4685, 0.3135, 0.049], ["Se", 0.1359, 0.9822, 0.9906], ["Se", 0.1367, 0.9816, 0.1085], ["W", 0.6372, 0.6496, 0.0494], ["Se", 0.3019, 0.3136, 0.99], ["Se", 0.3038, 0.3149, 0.1087], ["W", 0.8064, 0.9843, 0.0512], ["Se", 0.4701, 0.6477, 0.9902], ["Se", 0.4698, 0.6467, 0.1084], ["W", 0.6359, 0.1491, 0.05], ["Se", 0.3039, 0.8151, 0.99], ["Se", 0.3012, 0.8144, 0.1071], ["W", 0.8031, 0.4811, 0.0488], ["Se", 0.4692, 0.1477, 0.9902], ["Se", 0.4684, 0.1479, 0.1086], ["W", 0.9702, 0.8153, 0.05], ["Se", 0.6357, 0.4817, 0.9904], ["Se", 0.6359, 0.4804, 0.1075], ["W", 0.9695, 0.3146, 0.0499], ["Se", 0.6386, 0.9803, 0.9931], ["Se", 0.6355, 0.9818, 0.1092], ["O", 0.2427, 0.7532, 0.3678], ["Ba", 0.1558, 0.6971, 0.7094], ["Ba", 0.8306, 0.0529, 0.4151], ["Zr", 0.8898, 0.5021, 0.6356], ["O", 0.8067, 0.2151, 0.2171], ["O", 0.3094, 0.0629, 0.6361], ["O", 0.8731, 0.9782, 0.3376], ["Zr", 0.3909, 0.2229, 0.8484], ["O", 0.5129, 0.2933, 0.2264], ["Zr", 0.5121, 0.798, 0.6958], ["O", 0.9585, 0.1773, 0.7637], ["Ba", 0.7234, 0.3282, 0.2873], ["O", 0.4059, 0.0559, 0.8193], ["Ba", 0.932, 0.227, 0.5923], ["O", 0.1873, 0.1391, 0.4282], ["O", 0.5358, 0.712, 0.5385], ["O", 0.8807, 0.7116, 0.4027], ["Ba", 0.3386, 0.9749, 0.5484], ["Ba", 0.1476, 0.885, 0.4172], ["O", 0.6251, 0.2501, 0.3711], ["O", 0.4424, 0.4861, 0.35], ["O", 0.2085, 0.1395, 0.8751], ["O", 0.8418, 0.619, 0.58], ["Ba", 0.6163, 0.0833, 0.8859], ["O", 0.3338, 0.6264, 0.6892], ["Ba", 0.783, 0.6959, 0.4827], ["O", 0.522, 0.8438, 0.629], ["O", 0.3635, 0.2959, 0.7893], ["Ba", 0.0639, 0.7303, 0.3008], ["O", 0.3943, 0.4371, 0.5985], ["Zr", 0.296, 0.2337, 0.6181], ["O", 0.5577, 0.1869, 0.7306], ["Ba", 0.9843, 0.918, 0.8655], ["O", 0.9843, 0.4655, 0.8759], ["O", 0.11, 0.3332, 0.5288], ["O", 0.3168, 0.19, 0.5479], ["O", 0.0733, 0.8509, 0.5279], ["Zr", 0.7958, 0.0321, 0.8003], ["O", 0.7984, 0.914, 0.6022], ["Ba", 0.558, 0.1023, 0.6478], ["O", 0.8616, 0.2878, 0.4653], ["Ba", 0.424, 0.4512, 0.2633], ["O", 0.6312, 0.0638, 0.5538], ["O", 0.6927, 0.3656, 0.6309], ["Ba", 0.7912, 0.6586, 0.2134], ["O", 0.7987, 0.9461, 0.4998], ["O", 0.2315, 0.0023, 0.3175], ["O", 0.9726, 0.8808, 0.2263], ["O", 0.1196, 0.5083, 0.7751], ["Ba", 0.2246, 0.53, 0.3469], ["O", 0.8723, 0.5887, 0.6995], ["Zr", 0.6695, 0.9067, 0.5532], ["O", 0.7466, 0.7043, 0.8886], ["Ba", 0.0641, 0.3902, 0.234], ["Ba", 0.1149, 0.3126, 0.8433], ["O", 0.3439, 0.2928, 0.6861], ["Zr", 0.5334, 0.0349, 0.7719], ["O", 0.3587, 0.9503, 0.464], ["Ba", 0.8343, 0.0032, 0.2533], ["O", 0.6292, 0.7276, 0.2464], ["O", 0.72, 0.1694, 0.8069], ["Ba", 0.2671, 0.0746, 0.7319], ["O", 0.9844, 0.4526, 0.3102], ["Ba", 0.5963, 0.1235, 0.4501], ["Ba", 0.7014, 0.3626, 0.5351], ["O", 0.592, 0.4446, 0.4738], ["Ba", 0.6358, 0.6306, 0.6168], ["O", 0.461, 0.433, 0.876], ["Ba", 0.3776, 0.4269, 0.5097], ["O", 0.5817, 0.9055, 0.8173], ["Ba", 0.2233, 0.0628, 0.232], ["O", 0.0125, 0.8807, 0.7097], ["O", 0.1891, 0.6436, 0.5226], ["O", 0.9308, 0.5574, 0.4858], ["O", 0.8786, 0.0733, 0.8625], ["O", 0.2935, 0.5756, 0.2555], ["O", 0.1637, 0.2466, 0.259], ["O", 0.79, 0.5786, 0.2915], ["O", 0.0906, 0.6861, 0.6176], ["Ba", 0.7105, 0.7098, 0.3445], ["Zr", 0.0284, 0.6605, 0.5443], ["Ba", 0.1855, 0.3773, 0.7135], ["O", 0.5757, 0.9421, 0.2651], ["Ba", 0.8679, 0.4771, 0.397], ["Ba", 0.0258, 0.8861, 0.6188], ["Ba", 0.8724, 0.9974, 0.6914], ["O", 0.7204, 0.5664, 0.7868], ["O", 0.1526, 0.4862, 0.4352], ["Ba", 0.4092, 0.7809, 0.2127], ["O", 0.8305, 0.8697, 0.7862], ["Ba", 0.0818, 0.0917, 0.5054], ["O", 0.9415, 0.4439, 0.5685], ["Ba", 0.2975, 0.6088, 0.5968], ["Ba", 0.5769, 0.4168, 0.7187], ["O", 0.0984, 0.16, 0.6278], ["Ba", 0.3705, 0.7419, 0.4482], ["Ba", 0.7617, 0.4903, 0.8651], ["O", 0.1893, 0.7966, 0.2156], ["O", 0.587, 0.9321, 0.4068], ["O", 0.5621, 0.2645, 0.8876], ["Zr", 0.0393, 0.4339, 0.4906], ["Ba", 0.4584, 0.972, 0.336], ["Ba", 0.5651, 0.6616, 0.8188], ["O", 0.6374, 0.7224, 0.7027], ["O", 0.6653, 0.9948, 0.7252], ["O", 0.0144, 0.7464, 0.8015], ["Ba", 0.8693, 0.363, 0.7532], ["O", 0.9677, 0.3946, 0.6667], ["Ba", 0.1972, 0.68, 0.8362], ["Zr", 0.8813, 0.7307, 0.7553], ["O", 0.3196, 0.569, 0.8693], ["O", 0.395, 0.8842, 0.7288], ["Ba", 0.122, 0.1359, 0.3418], ["Ba", 0.449, 0.3139, 0.4005], ["H", 0.7142, 0.1414, 0.2155], ["H", 0.5401, 0.2591, 0.2001], ["H", 0.1156, 0.8014, 0.2005], ["H", 0.5986, 0.786, 0.2607], ["H", 0.3631, 0.5214, 0.8824], ["H", 0.6886, 0.6911, 0.9151], ["H", 0.9903, 0.4496, 0.9089], ["H", 0.493, 0.4281, 0.907]]}, "definitions": "The barrier for holes is the channel's valence edge less the insulator's, and that for electrons is the insulator's conduction edge less the channel's. By our own rule, the glass's valence edge passes over one filled level for every 20 anions, which in oxides usually puts it 0.2 to 0.7 eV under the highest, and with nitrogen can put it further. Its conduction edge passes over up to as many empty levels that are spread over fewer than ten atoms.", "run_times": ["r²SCAN and HSE06 on the channel in our DFT code, 2 runs (3 to 12 atoms): 24 to 45 s each on 16 vCPUs (AMD EPYC, Intel Xeon).", "melt, quench and vibrations of the glass with PET-MAD, 6 runs (88 atoms): 732 to 1,873 s each on 4 vCPUs (AMD EPYC, Intel Xeon).", "r²SCAN relaxation of the glass in our DFT code, 6 runs (88 atoms): 224 to 3,549 s each on 16 vCPUs (AMD EPYC, Intel Xeon).", "levels of the glass in our DFT code, once with HSE06 and twice with dielectric-dependent PBE0, 6 runs (88 atoms): 292 to 3,812 s each on 16 vCPUs (AMD EPYC, Intel Xeon).", "melt and quench of the film with PET-MAD, 16 runs (122 atoms): 1,256 to 3,727 s each on 4 vCPUs (AMD EPYC).", "relaxation of the sheet on the film with PET-MAD and D3, 16 runs (158 atoms): 261 to 761 s each on 4 vCPUs (AMD EPYC, Intel Xeon).", "r²SCAN+rVV10 relaxation of the stack in our DFT code, 16 runs (158 atoms): 106 to 368 s each on 16 vCPUs (AMD EPYC, Intel Xeon)."]}